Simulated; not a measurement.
{"material": "amorphous SiO₂/largely crystalline HfO₂ with an oxide layer of 75% Zr and 25% Lu", "family": "dipole layers between amorphous silica and largely crystalline hafnia", "design": {"dopant": "Zr", "codopant": "Lu", "share": 25}, "added_cations_1e14_per_cm2": {"Lu": 1.81, "Zr": 5.44}, "method": "Learned potentials made this structure. NEP89 quenched the two films, and PET-MAD relaxed them, and then, with every mass set to 25 u, melted the middle of the stack at 5000 K, held it at 3200 K for 4.5 ps, cooled it to 1400 K in 9 ps and then to 100 K, and relaxed it. r²SCAN at 500 eV (PAW, Γ point, dipole correction) then relaxed it for up to 12 steps, towards 0.12 eV/Å. Atoms tagged 0 stayed where the potentials put them, and those tagged 2 moved as one body. The undoped stacks' and crystalline oxides' values were calculated beforehand in the DFT code, with the same PAW files. A threshold shift is the vacuum step of a blank, which is the same stack with a layer of HfO₂, less this stack's.", "check_against_measurements": "This method missed its check: for six elements, differences between mean shifts were 0.32 V off, where 0.25 was allowed and predicting no change gives 0.44. That supports a large change's direction, and not its size. The other quantities are unchecked. No measured shift was compared for Lu. No measured shift was compared for Zr.", "limits": "There is no silicon channel, gate metal or fixed charge, and the layer was put at the interface by hand. The potentials have no explicit long-range electrostatics. PET-MAD's energies favour large dipoles more than r²SCAN's do, so it probably exaggerates differences between layers. The slab's free faces can set its gap. The melt's height is fixed by an assumed volume for each oxide, which the added thickness mostly repeats.", "note": "This is one small glass. Its step scatters from glass to glass by 0.6 to 1.2 V, depending on the layer, so only the mean of many is a prediction. A state's shares are as the DFT code divides it among the atoms, and another division would give other shares.", "zero_of_the_shifts": "The blank only adds HfO₂ to HfO₂, which should shift nothing, yet its vacuum step lies 0.26 ± 0.05 V from that of the stack with no layer, for an unknown cause. So the zero of these shifts is unsure by about that much, and those from the blank were mostly more negative than the measured ones. This layer's mean shift is negative from the blank and positive from the stack with no layer, so the calculation doesn't show which way it moves a threshold.", "threshold_shift_of_all_cells_V": {"mean": -0.093, "standard_error": 0.061, "cells": 127, "mean_from_the_stack_with_no_layer": 0.165}, "r2SCAN": {"vacuum_step_hafnia_less_silica_eV": -2.382, "slab_gap_eV": 3.503, "highest_filled_state_shares": {"O": 0.91, "Si": 0.03, "Hf": 0.01, "Zr": 0.01, "Lu": 0.04}, "lowest_empty_state_shares": {"O": 0.38, "Si": 0.0, "Hf": 0.46, "Zr": 0.15, "Lu": 0.0}, "threshold_shift_V": 0.383, "largest_force_left_eV_per_angstrom": 0.298, "dopants": {"Lu": {"effective_coordination_number": 5.63, "oxygen_bond_angstrom": 2.221, "share_of_its_oxygens_on_Si": 0.17, "share_of_its_oxygens_on_Hf": 0.75}, "Zr": {"effective_coordination_number": 5.42, "oxygen_bond_angstrom": 2.09, "share_of_its_oxygens_on_Si": 0.25, "share_of_its_oxygens_on_Hf": 0.75}}, "Si_O_Si_bridges": 43, "oxygens_on_one_Si": 10, "O_O_bonds": 0}, "HSE06_on_that_structure": {"vacuum_step_hafnia_less_silica_eV": -2.554, "slab_gap_eV": 4.587}, "structure_from_the_learned_potentials": {"cell_angstrom": [10.5, 10.5, 29.0], "elements": "O O O O Si O O Si O O O Si O O Si O O Si O O O O O O O O O O Si O Si O Si O O Si O Si O O O O Si O Si O O Si O O Si Si Si O O Si O O O O O Si Si O Si Si O Si Si Si O O O O O O O O O O O Hf Hf O Hf Hf O O O O O O O O O O O O O Hf O Hf O Hf O O O Hf O O O O Hf O O O O O Hf O Hf O Hf Hf Hf Hf Hf Hf Hf Hf O O O Hf Hf O O Hf O O O Hf O Hf O Zr Zr O O O Zr Zr O O Lu O O O O Zr O Lu O Zr O O O", "tags": "10111101010011110011001101001001100010001001010101010111000000010100100111211111222121211122212122222212121112221111221211211111212212222222111211111111111111111111111", "positions_angstrom": [[1.068, 2.038, 9.782], [8.316, 8.392, 5.402], [5.211, 3.692, 11.665], [1.546, 0.702, 11.964], [1.276, 2.225, 11.399], [9.009, 5.162, 12.514], [6.318, 6.711, 5.224], [4.12, 2.528, 11.582], [1.421, 1.264, 5.478], [6.169, 0.245, 10.325], [6.534, 1.057, 5.902], [5.37, 5.598, 5.915], [3.65, 9.971, 9.858], [4.474, 5.227, 9.598], [6.645, 9.293, 10.862], [0.132, 3.0, 12.251], [9.181, 1.003, 5.544], [1.27, 0.757, 8.774], [6.178, 1.846, 17.748], [7.433, 6.152, 16.334], [0.269, 9.429, 5.678], [5.67, 9.144, 5.71], [5.335, 8.276, 10.758], [3.326, 7.452, 9.119], [2.613, 5.385, 7.518], [6.76, 5.598, 11.099], [7.86, 4.992, 8.08], [8.038, 2.604, 7.26], [5.144, 5.233, 11.118], [3.978, 0.631, 5.678], [2.709, 4.539, 6.134], [9.14, 6.24, 10.0], [3.745, 8.439, 10.348], [3.137, 3.019, 6.431], [5.168, 0.045, 7.976], [8.206, 8.943, 8.302], [1.012, 9.953, 9.766], [0.126, 0.5, 6.061], [1.202, 4.577, 5.542], [2.591, 0.856, 7.848], [2.605, 3.132, 11.615], [9.595, 8.329, 7.724], [6.825, 8.054, 5.985], [4.237, 6.053, 12.153], [2.78, 1.459, 6.347], [4.286, 1.903, 10.066], [8.992, 4.563, 5.74], [8.333, 5.243, 11.062], [10.44, 6.802, 5.75], [4.195, 1.655, 12.969], [10.389, 5.257, 6.223], [1.318, 9.674, 11.375], [3.793, 6.082, 8.359], [0.198, 9.043, 12.382], [8.866, 3.906, 10.158], [6.607, 2.516, 16.327], [3.939, 5.173, 5.246], [8.042, 10.459, 7.737], [7.034, 8.044, 7.614], [0.086, 0.824, 7.673], [4.993, 6.322, 7.316], [9.786, 8.22, 6.108], [7.77, 4.099, 6.73], [7.907, 8.879, 9.901], [9.235, 4.966, 8.949], [4.82, 0.496, 9.487], [6.305, 4.276, 6.072], [5.329, 0.082, 6.353], [10.354, 4.403, 13.097], [7.97, 1.132, 6.625], [10.423, 5.112, 7.857], [2.551, 8.552, 11.486], [5.945, 9.276, 15.476], [10.086, 3.398, 20.136], [5.814, 6.998, 23.722], [7.178, 3.263, 20.032], [3.478, 10.404, 15.57], [4.385, 3.451, 20.131], [7.292, 7.355, 19.904], [1.102, 5.38, 13.157], [8.576, 1.746, 21.96], [1.856, 8.743, 23.349], [4.442, 10.494, 22.249], [1.896, 0.291, 19.474], [9.69, 3.496, 22.249], [3.645, 5.314, 19.471], [5.854, 5.241, 21.766], [2.01, 4.083, 19.073], [8.858, 5.107, 18.448], [5.723, 5.315, 18.751], [8.256, 6.992, 23.775], [3.004, 10.494, 23.773], [3.327, 5.245, 21.961], [3.515, 5.457, 17.472], [0.563, 6.996, 23.721], [4.948, 10.482, 20.023], [5.814, 3.494, 23.724], [0.606, 8.742, 21.764], [3.004, 3.494, 23.776], [1.856, 5.244, 23.348], [8.255, 10.493, 23.773], [7.108, 8.743, 23.35], [0.633, 5.859, 17.499], [1.856, 1.742, 23.349], [1.955, 6.612, 19.783], [0.604, 5.245, 21.762], [2.835, 8.738, 17.749], [2.221, 8.652, 19.761], [4.296, 7.289, 20.104], [3.327, 1.745, 21.96], [8.578, 8.743, 21.96], [8.576, 5.245, 21.959], [9.384, 5.155, 16.402], [0.558, 8.665, 18.73], [10.496, 1.218, 17.605], [9.753, 6.863, 20.208], [8.255, 3.496, 23.776], [5.854, 1.736, 21.767], [5.462, 5.61, 16.676], [0.604, 1.735, 21.765], [2.199, 3.936, 16.94], [9.194, 7.926, 17.414], [7.107, 1.742, 23.351], [7.395, 5.203, 19.807], [0.892, 7.733, 16.847], [0.313, 5.223, 19.487], [0.261, 1.49, 19.579], [4.07, 8.482, 16.015], [4.441, 3.495, 22.253], [5.71, 2.032, 19.637], [3.004, 6.994, 23.774], [5.855, 8.742, 21.766], [5.433, 7.787, 17.527], [9.692, 10.495, 22.247], [7.107, 5.244, 23.351], [3.327, 8.744, 21.959], [0.564, 3.496, 23.718], [4.442, 6.996, 22.25], [5.814, 10.495, 23.722], [0.563, 10.494, 23.721], [8.24, 8.707, 14.815], [7.347, 8.189, 16.598], [9.548, 0.015, 20.123], [9.692, 6.995, 22.247], [3.093, 2.183, 17.077], [10.135, 8.627, 14.257], [3.474, 1.874, 14.865], [4.736, 6.699, 15.182], [8.162, 3.026, 16.342], [2.349, 7.52, 15.36], [9.993, 2.026, 15.635], [5.783, 8.631, 19.494], [1.431, 1.631, 15.128], [5.62, 3.78, 16.06], [3.009, 5.868, 13.841], [10.182, 6.839, 15.292], [0.228, 3.625, 16.845], [6.176, 1.506, 15.105], [0.524, 9.475, 15.8], [7.099, 10.391, 14.202], [2.985, 3.975, 15.03], [1.933, 0.324, 17.112], [9.822, 3.941, 14.59], [9.043, 8.592, 19.317], [7.05, 9.557, 12.398], [7.331, 9.411, 18.352], [8.901, 0.7, 14.554]]}, "structure_after_r2SCAN": {"cell_angstrom": [10.5, 10.5, 29.0], "elements": "O O O O Si O O Si O O O Si O O Si O O Si O O O O O O O O O O Si O Si O Si O O Si O Si O O O O Si O Si O O Si O O Si Si Si O O Si O O O O O Si Si O Si Si O Si Si Si O O O O O O O O O O O Hf Hf O Hf Hf O O O O O O O O O O O O O Hf O Hf O Hf O O O Hf O O O O Hf O O O O O Hf O Hf O Hf Hf Hf Hf Hf Hf Hf Hf O O O Hf Hf O O Hf O O O Hf O Hf O Zr Zr O O O Zr Zr O O Lu O O O O Zr O Lu O Zr O O O", "tags": "10111101010011110011001101001001100010001001010101010111000000010100100111211111222121211122212122222212121112221111221211211111212212222222111211111111111111111111111", "positions_angstrom": [[1.114, 1.994, 9.803], [8.316, 8.392, 5.402], [5.098, 3.769, 11.78], [1.574, 0.526, 11.95], [1.33, 2.051, 11.413], [9.1, 4.988, 12.523], [6.318, 6.711, 5.224], [4.217, 2.45, 11.546], [1.421, 1.264, 5.478], [6.25, 0.162, 10.333], [6.534, 1.057, 5.902], [5.37, 5.598, 5.915], [3.719, 9.99, 9.924], [4.514, 5.19, 9.554], [6.683, 9.167, 10.768], [0.125, 2.762, 12.206], [9.181, 1.003, 5.544], [1.27, 0.757, 8.774], [6.429, 0.991, 17.455], [7.731, 5.436, 16.037], [0.269, 9.429, 5.678], [5.67, 9.144, 5.71], [5.39, 8.184, 10.578], [3.319, 7.46, 9.068], [2.613, 5.385, 7.518], [6.819, 5.49, 11.116], [7.86, 4.992, 8.08], [8.038, 2.604, 7.26], [5.189, 5.25, 11.054], [3.978, 0.631, 5.678], [2.709, 4.539, 6.134], [9.162, 6.192, 10.052], [3.786, 8.412, 10.298], [3.137, 3.019, 6.431], [5.168, 0.045, 7.976], [8.206, 8.943, 8.302], [1.053, 9.896, 9.69], [0.126, 0.5, 6.061], [1.202, 4.577, 5.542], [2.591, 0.856, 7.848], [2.669, 2.922, 11.67], [9.595, 8.329, 7.724], [6.825, 8.054, 5.985], [4.281, 6.17, 11.989], [2.78, 1.459, 6.347], [4.471, 1.944, 10.01], [8.992, 4.563, 5.74], [8.397, 5.141, 11.086], [10.44, 6.802, 5.75], [4.463, 1.43, 12.789], [10.389, 5.257, 6.223], [1.354, 9.543, 11.27], [3.793, 6.082, 8.359], [0.224, 8.817, 12.185], [8.9, 3.852, 10.12], [6.866, 1.755, 16.099], [3.939, 5.173, 5.246], [8.042, 10.459, 7.737], [7.034, 8.044, 7.614], [0.086, 0.824, 7.673], [4.993, 6.322, 7.316], [9.786, 8.22, 6.108], [7.77, 4.099, 6.73], [7.996, 8.82, 9.888], [9.235, 4.966, 8.949], [4.904, 0.478, 9.496], [6.305, 4.276, 6.072], [5.329, 0.082, 6.353], [10.454, 4.183, 13.026], [7.97, 1.132, 6.625], [10.423, 5.112, 7.857], [2.605, 8.476, 11.43], [6.332, 8.711, 15.366], [10.472, 2.668, 19.859], [6.248, 6.23, 23.425], [7.548, 2.46, 19.673], [3.873, 9.88, 15.296], [4.774, 2.703, 19.845], [7.695, 6.569, 19.626], [1.274, 5.06, 12.973], [9.011, 0.978, 21.662], [2.291, 7.975, 23.051], [4.877, 9.726, 21.952], [2.27, -0.405, 19.189], [10.125, 2.728, 21.952], [4.024, 4.566, 19.147], [6.289, 4.473, 21.469], [2.384, 3.377, 18.764], [9.23, 4.443, 18.227], [6.098, 4.537, 18.383], [8.69, 6.224, 23.477], [3.439, 9.726, 23.475], [3.762, 4.477, 21.663], [3.85, 4.767, 17.169], [0.998, 6.228, 23.423], [5.335, 9.702, 19.747], [6.248, 2.726, 23.426], [1.041, 7.974, 21.466], [3.439, 2.726, 23.479], [2.29, 4.476, 23.051], [8.69, 9.725, 23.475], [7.543, 7.975, 23.052], [1.105, 5.293, 17.225], [2.291, 0.974, 23.051], [2.384, 5.91, 19.517], [1.039, 4.477, 21.465], [3.25, 8.113, 17.481], [2.576, 7.948, 19.471], [4.766, 6.478, 19.828], [3.762, 0.977, 21.662], [9.013, 7.975, 21.662], [9.01, 4.477, 21.661], [9.774, 4.847, 16.227], [0.925, 7.954, 18.44], [10.885, 0.629, 17.358], [10.209, 6.139, 19.933], [8.69, 2.728, 23.478], [6.289, 0.968, 21.469], [5.737, 4.903, 16.322], [1.038, 0.967, 21.467], [2.466, 3.26, 16.604], [9.519, 6.996, 17.168], [7.542, 0.974, 23.053], [7.72, 4.411, 19.496], [1.347, 7.16, 16.515], [0.71, 4.491, 19.17], [0.625, 0.765, 19.317], [4.466, 7.926, 15.753], [4.876, 2.727, 21.955], [6.046, 1.253, 19.348], [3.439, 6.226, 23.476], [6.29, 7.974, 21.468], [5.79, 7.058, 17.258], [10.127, 9.727, 21.95], [7.542, 4.476, 23.053], [3.762, 7.976, 21.662], [0.999, 2.728, 23.421], [4.877, 6.228, 21.952], [6.249, 9.727, 23.424], [0.998, 9.726, 23.423], [8.521, 8.035, 14.592], [7.68, 7.455, 16.356], [9.943, -0.75, 19.836], [10.127, 6.227, 21.95], [3.574, 1.633, 16.892], [10.421, 8.389, 14.096], [4.12, 1.421, 14.752], [5.113, 6.116, 14.908], [8.414, 2.104, 16.062], [2.764, 7.021, 15.047], [10.35, 1.522, 15.488], [6.185, 7.85, 19.224], [1.828, 1.325, 15.112], [5.843, 2.988, 15.784], [3.252, 5.373, 13.616], [10.613, 6.474, 15.014], [0.438, 3.106, 16.716], [6.36, 0.833, 14.821], [0.957, 8.997, 15.676], [7.492, 9.792, 14.088], [3.378, 3.481, 14.794], [2.38, -0.205, 16.85], [10.02, 3.652, 14.523], [9.444, 7.81, 19.052], [7.101, 9.208, 12.309], [7.751, 8.645, 18.092], [9.424, -0.073, 14.382]]}, "run_times": ["melt and quench of 2 cells with the learned potential PET-MAD, 64 runs (167 atoms): 2,313 to 8,141 s each on 4 vCPUs (AMD EPYC, Intel Xeon).", "r²SCAN relaxation, 128 runs (167 atoms): 123 to 738 s each on 16 vCPUs (AMD EPYC, Intel Xeon).", "HSE06 single point, 4 runs (167 atoms): 659 to 696 s each on 16 vCPUs (AMD EPYC)."]}